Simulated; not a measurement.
{"formula": "NbN", "space_group": "Fm-3m", "property": "dilute substitutional solute", "of": {"solute": "B", "on_the_site_of": "N"}, "method": {"name": "r²SCAN supercell, relaxed in a fixed cell and corrected for its strain", "program": "dft", "known_error": "In pure non-magnetic metals, plain r²SCAN missed 22 measured heats of solution by 0.13 eV on average and up to 0.5, 32 changes of volume by 0.6 Å³ and up to 3.8, with transition metals' the worst, and 18 bindings with a vacancy by 0.07 eV and up to 0.2, and all three heats at saturation were 0.3 to 0.7 eV too high; no compound was checked."}, "notes": ["One atom of B took the place of one of N in a supercell of 54 atoms that repeats every 9.4 Å, and the atoms were relaxed in the fixed cell.", "No site between the atoms was calculated. Each relaxation kept its starting symmetry, so a lower form with less would have been missed. Zero-point motion and the entropy of vibrations are left out.", "The remaining notes are on the crystal's structure and ground state.", "A real form can lie above another if it is made at high pressure or temperature. DFT can also misrank two forms, as r²SCAN puts rutile above anatase, and hcp Co above bcc."], "caution": "The crystal's structure or ground state is in some doubt; see the notes after the results.", "values": {"replaces": "N", "heat_of_solution_from_its_element_eV": -1.04, "chemical_potential_of_the_replaced_atom_for_that_heat_from_its_element_eV": -1.78, "heat_of_solution_at_saturation_eV": -0.03, "change_of_volume_Å3_per_solute_atom": 3.1, "strongest_binding_with_a_neighbouring_vacancy_that_is_not_rare_at_that_chemical_potential_eV": null}, "structure": {"cell": {"a": 4.411}, "sites": [["Nb", "4a", 0, 0, 0], ["N", "4b", 0.5, 0.5, 0.5]], "relaxed_in": "r²SCAN", "starting_structure": "a measured one from the Crystallography Open Database"}, "ground_state": {"method": "r²SCAN", "program": "dft", "energy_above_hull_meV_per_atom": 231, "magnetic_order": "none"}, "notes_on_the_results": {"notes": ["With a vacancy of N at 3.12 Å, a check fails. The crystal itself has a lower form, into which the defect lets it relax. With the atom put back, the supercell of 54 atoms relaxes to 26 meV per atom under the crystal, or 1.38 eV in all. There Nb has moved furthest, by 0.24 Å, and to within 0.1 Å the space group is Imm2. So any figure below for the binding energy is only as calculated, and doesn't count as a value.", "Its heat of solution on N is −1.04 eV, counted from α-rhombohedral B (space group R-3m), so dissolving it gives off heat. That is for the growth of the host that favours the solute most, with a chemical potential, counted from the element at 0 K, of −1.78 eV for N, in equilibrium with solid Nb₂N from the Materials Project. At saturation the heat on N is −0.03 eV, with chemical potentials, counted from the elements at 0 K, of −1.01 eV for B and −1.78 eV for N, in equilibrium with solid NbB from the Materials Project. With little or no cost even then, it may dissolve far beyond the dilute limit, or form a compound that isn't listed. The other elements' sites weren't calculated, and may be cheaper. The host lies 128 meV per atom above its competing phases, which set the chemical potentials. Its own atoms' are on average that much higher, and one element's may be several times that, which would shift the heats.", "Relaxing moves the nearest atoms: 6 Nb by 0.04 Å inwards on average. By the cell's stress and the host's bulk modulus, each atom of B would swell the crystal by 3.1 Å³, or 29% of a mean atom's volume. For the fixed cell's strain, 0.01 eV has been taken off its energy there. No moment was put on the solute.", "Its binding energy with a vacancy of N at 3.12 Å is −1.25 eV, so they repel. There the B, which is on N, moves 0.04 Å towards the empty site. With other neighbours it is −1.50 eV for Nb at 2.21 Å. Each is counted from the solute and the vacancy in cells of their own, with every cell corrected for its strain. A lone vacancy takes −1.14 eV on N and −0.74 eV on Nb, in the growth for which the heat of solution is given. A kind that takes over 0.3 eV more than the cheapest is rare, and its binding doesn't count.", "With a vacancy of Nb at 2.21 Å, a check fails. The crystal itself has a lower form, into which the defect lets it relax. With the atom put back, the supercell of 54 atoms relaxes to 21 meV per atom under the crystal, or 1.16 eV in all. There N has moved furthest, by 0.24 Å, and to within 0.1 Å the space group is I4mm. That bears on no value, but does on any figure above for that site or pair.", "The remaining notes are on the crystal's structure and ground state.", "The crystal lies 231 meV per atom above another structure of this formula, one built by analogy with a form of TaN, in space group P-62m.", "Another structure of this formula, one from the Materials Project in space group P-6m2, lies 225 meV per atom below the crystal."]}, "run_times": {"this_property": ["Choice of a supercell: 3 s on 16 vCPUs (AMD EPYC).", "r²SCAN single point, 5 runs: from 5 s (2 atoms, 18×18×18 k-mesh) to 57 s (53 atoms, 6×6×6 k-mesh) on 4 vCPUs, summing to 1.8 min.", "r²SCAN single point, 10 runs: from 13 s (54 atoms, 3×3×3 k-mesh, spin-polarised) to 87 s (53 atoms, 6×6×6 k-mesh) on 16 vCPUs (AMD EPYC), summing to 6.8 min.", "r²SCAN relaxation in a fixed cell, 8 runs (3×3×3 k-mesh): from 12 s (54 atoms, 4 steps) to 70 s (53 atoms, 10 steps) on 16 vCPUs, summing to 4.9 min.", "r²SCAN relaxation in a fixed cell (53 atoms, 3×3×3 k-mesh, 8 steps): 3 s on one H100 GPU.", "r²SCAN relaxation in a fixed cell (54 atoms, 3×3×3 k-mesh, 4 steps): 23 s on 4 vCPUs (AMD EPYC 9R45).", "Together these used 3.3 vCPU-hours and 3 s of an H100.", "Its runs, timed or not, include those on the perfect crystal, but not any shared ones behind its elements' energies and its competing phases."]}}